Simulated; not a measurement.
{"formula": "BiMnGaO5", "space_group": "Pbam", "property": "surface energy and band edges", "of": {"face": "(1 0 0)", "termination": "BiO2, with GaO2 at 0.30 Å beneath it as cut"}, "method": {"name": "r²SCAN+U (U = 1.7 eV on Mn) on a slab, with HSE06 for the band edges that are marked so", "program": "dft", "known_error": "Magnets with a gap are untested, and on ten faces of other crystals ionisation energies were on average 0.8 eV too low in r²SCAN and 0.4 eV off in HSE06, and up to 1.7 and 1.1 too low. No slab in those tests had a U."}, "notes": ["The slab was started in the crystal's magnetic order, and no other was tried at the face.", "The moments are sizes, for each element's outermost atoms, however deep those lie. Each is within a sphere whose radius is about 0.4 of its atom's shortest bond, so a change in that bond at the face changes the value by that alone.", "The cut breaks 12.2 Bi–O (2.37 to 2.39 Å) and 4.1 Ga–O (1.90 Å) bonds per nm², for the two new faces together.", "With a U, the d or f electrons at a face may have several states, and no other was sought.", "The slab is bare and stoichiometric. A learned potential (PET-OMat) chose its cut and starting positions, from which r²SCAN+U relaxed it, with its middle held. A reconstruction may have been missed.", "The remaining notes are on the crystal's structure and ground state.", "In our tests on oxides, the gap in r²SCAN with a U missed measured ones by 0.5 eV on average, and was about as often too wide as too narrow.", "r²SCAN+U can choose the wrong magnetic order, or give one to a crystal that really has none."], "caution": "The crystal's structure or ground state is in some doubt; see the notes after the results.", "structure": {"cell": {"a": 7.479, "b": 8.577, "c": 5.746}, "sites": [["Bi", "4g", 0.1451, 0.3355, 0], ["Mn", "4e", 0, 0, 0.2549], ["Ga", "4h", 0.1121, 0.6455, 0.5], ["O", "4f", 0, 0.5, 0.2824], ["O", "4g", 0.1547, 0.0531, 0], ["O", "4h", 0.1491, 0.0712, 0.5], ["O", "8i", 0.1079, 0.7988, 0.2531]], "relaxed_in": "r²SCAN+U (U = 1.7 eV on Mn)", "starting_structure": "a guess, made by putting other elements into another crystal's structure, and relaxing or resizing it with learned potentials", "slab": {"atoms": 96, "thickness_A": 22.4, "surface_cell": {"a": 5.75, "b": 8.58, "gamma": 90.0}}}, "values": {"surface_energy_J_per_m2": 0.91, "ionisation_energy_eV": 5.77, "electron_affinity_eV": 4.4, "ionisation_energy_hse06_eV": 6.23, "electron_affinity_hse06_eV": 4.0, "gap_at_face_eV": 1.38, "tensile_surface_stress_averaged_over_directions_N_per_m": -0.9, "outer_atoms_move_out_from_slab_middle_A": {"Bi": -0.26, "O": -0.02}, "moment_within_spheres_of_topmost_atoms_μB": {"Mn": 2.54}, "their_moment_within_spheres_in_the_crystal_μB": {"Mn": 2.6}}, "ground_state": {"method": "r²SCAN+U", "program": "dft", "energy_above_hull_meV_per_atom": 0, "magnetic_order": "antiferromagnetic"}, "notes_on_the_results": {"notes": ["The values leave out spin–orbit coupling, which takes the crystal's gap from 1.38 to 1.33 eV, and can move both band edges.", "The remaining notes are on the crystal's structure and ground state.", "In rougher runs, whose k-points may differ, another magnetic order lies only 2.5 meV per Mn above the one that is given, and has a gap in r²SCAN+U that is about 0.3 eV narrower."]}, "run_times": {"this_property": ["The learned potential PET-OMat, first guess at the structure, which DFT may not use (32 atoms): 10 s on 4 vCPUs (AMD EPYC).", "The learned potential PET-OMat, screening and relaxations of candidate slabs, 4 runs: from 65 s (at most 96 atoms, 1 face) to 6.1 min (at most 96 atoms, 10 faces) on 16 vCPUs, summing to 13 min.", "r²SCAN+U relaxation in a fixed cell, 6 runs (spin-polarised, cell with vacuum): from 54 s (64 atoms, 6 k-points, 7 steps) to 8.7 min (96 atoms, 12 k-points, 8 steps) on 16 vCPUs, summing to 19 min.", "r²SCAN+U single point, 16 runs (spin-polarised): from 17 s (64 atoms, 4 k-points, cell with vacuum) to 17 min (96 atoms, 80 k-points, cell with vacuum) on 16 vCPUs, summing to 37 min.", "r²SCAN+U single point with band energies, 4 runs (spin-polarised): from 34 s (32 atoms, 24 k-points, bands at 1 k-point) to 3.6 min (96 atoms, 20 k-points, bands at 22 k-points, cell with vacuum) on 16 vCPUs, summing to 9.8 min.", "HSE06 single point with band energies (32 atoms, 24 k-points, bands at 5 k-points, spin-polarised): 88 s on 16 vCPUs (AMD EPYC).", "HSE06 single point, 3 runs (64 atoms, spin-polarised, cell with vacuum): from 3.3 min (4 k-points) to 16 min (9 k-points) on 16 vCPUs (Intel Xeon), summing to 27 min.", "Together these used 29 vCPU-hours.", "These runs were for 3 cuts of its faces together."]}}